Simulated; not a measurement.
{"formula": "CaAtCl", "space_group": "C2/m", "property": "one free layer's structure and bands, and the energy to peel it off the crystal", "method": {"name": "r²SCAN+rVV10, with HSE06 for the gap that is marked so", "program": "dft", "known_error": "In our tests its exfoliation energies lay within the wide scatter of measurements for three crystals and 35% under the one measurement for a fourth, the gaps of 11 monolayers were on average a fifth narrower than tunnelling spectra give on a substrate (which itself narrows them), and the ionisation energies of three dichalcogenides were within 0.15 eV of the usual values on a substrate, so that with the narrow gaps their affinities came out 0.4 to 0.6 eV too large, while wide-gap BN's ionisation energy was 1.5 eV too small. Those tests were all without HSE06."}, "notes": ["Here k is in the reciprocal vectors of the layer's cell.", "The layer's other figures leave out spin–orbit coupling.", "The layer was relaxed with about 14 Å of vacuum between its images, keeping its symmetry, and wasn't tested for distortions or unstable vibrations. Its cell is converged to about 0.3% by its stress, with any steps made between relaxations in fixed cells.", "The space group and the ground state are the bulk crystal's, as are the sizes of the errors in the later notes, though their warnings about the method hold for the layer too.", "The remaining notes are on the crystal's structure and ground state.", "Nearly all the compounds of At from which the hull is built are copies of like elements' compounds, so a missing competing phase is likelier than usual.", "Spin–orbit coupling, left out unless a result names it, is strong in At. In our r²SCAN tests it raised four astatides' formation energies by 0.2 eV per At atom, lowered KAtF₄'s by as much, and narrowed the astatides' gaps by up to 0.9 eV.", "The gap in r²SCAN+rVV10 is typically 20 to 30% too narrow, by our tests.", "With spin–orbit coupling a gap in r²SCAN+rVV10 is usually too narrow, so it needn't be nearer the real one than the gap without."], "caution": "Some of these results are doubtful; see the notes after them.", "values": {"exfoliation_energy_meV_per_Å2": 10.8, "exfoliation_energy_meV_per_atom": 58, "layer_band_gap_eV": 4.07, "layer_gap_is_direct": false, "layer_least_direct_gap_eV": 4.2, "layer_valence_top_at": "Γ", "layer_conduction_bottom_at": "a point near k = (0.46, 0.5)", "layer_band_gap_hse06_eV": 4.74, "layer_band_gap_with_spin_orbit_eV": 3.5, "layer_ionisation_energy_eV": 6.42, "layer_electron_affinity_eV": 2.35, "layer_magnetic_order": "none", "layer_thickness_between_outermost_nuclei_Å": 3.9, "layer_strain_when_freed_percent": {"least": -0.5, "greatest": 0.3}, "layer_spacing_in_the_crystal_Å": 6.63, "shortest_contact_between_layers_Å": 4.02}, "structure": {"free_layer": {"layer_group_in_its_standard_setting": "p2_1/m11", "cell": {"a": 4.337, "b": 7.394, "gamma": 90.0}, "columns": ["element", "x", "y", "height_Å"], "atoms": [["Ca", 0.25, 0.7357, -0.035], ["Ca", 0.75, 0.2643, 0.035], ["At", 0.25, 0.0844, -1.952], ["At", 0.75, 0.9156, 1.952], ["Cl", 0.75, 0.5868, -1.319], ["Cl", 0.25, 0.4132, 1.319]], "relaxed_in": "r²SCAN+rVV10"}, "bulk_crystal": {"cell": {"a": 14.161, "b": 4.359, "c": 7.372, "beta": 110.53}, "sites": [["Ca", "4i", 0.2473, 0, 0.2622], ["At", "4i", 0.1026, 0, 0.8156], ["Cl", "4i", 0.348, 0, 0.6538]], "relaxed_in": "r²SCAN+rVV10", "starting_structure": "a guess, made by putting other elements into another crystal's structure, with its cell estimated from like compounds, by learned potentials and a fit to DFT's volumes"}}, "ground_state": {"method": "r²SCAN+rVV10", "program": "dft", "energy_above_hull_meV_per_atom": 24, "magnetic_order": "none"}, "notes_on_the_results": {"notes": ["Where the edges lie is less sure than the gap, since other valleys may come close.", "In HSE06, by the DFT code, at the same positions and without spin–orbit coupling, the layer's gap is 4.74 eV, direct or nearly so. The crystal's gap in HSE06 is 4.43 eV.", "In the DFT code's r²SCAN+rVV10, the layer's gap is 3.50 eV with spin–orbit coupling and 4.07 eV without.", "The shortest contact between the crystal's layers is At–Cl, which may be partly a chemical bond, unlike those in the van der Waals crystals of our tests.", "The remaining notes are on the crystal's structure and ground state.", "The crystal's relaxation began in space group P-1 with 6 atoms in the primitive cell, and ended within 0.03 Å of the higher symmetry of space group C2/m."]}, "run_times": {"this_property": ["r²SCAN+rVV10 single point, 11 runs (6 atoms): from 22 s (72 k-points) to 40 s (18 k-points, cell with vacuum) on 4 vCPUs (Intel Xeon), summing to 5.0 min.", "r²SCAN+rVV10 relaxation in a fixed cell, 4 runs (6 atoms, 18 k-points, cell with vacuum): from 31 s (4 steps) to 1.7 min (3 steps) on 4 vCPUs, summing to 5.1 min.", "r²SCAN+rVV10 single point with band energies, 4 runs (6 atoms, 18 k-points): from 6 s (bands at 45 k-points, cell with vacuum) to 35 s (bands at 54 k-points, cell with vacuum) on 16 vCPUs, summing to 69 s.", "r²SCAN+rVV10 single point with band energies, 2 runs (6 atoms, 18 k-points, bands at 20 k-points): 50 s (cell with vacuum) and 62 s on 4 vCPUs (Intel Xeon).", "HSE06 single point with band energies, 2 runs (6 atoms): 11 s (15 k-points, bands at 6 k-points, cell with vacuum) and 15 s (45 k-points, bands at 4 k-points) on 16 vCPUs (AMD EPYC).", "r²SCAN+rVV10+SOC single point with band energies, 2 runs (6 atoms, 15 k-points, cell with vacuum): 25 s (bands at 13 k-points) and 17 min (with a search for the band edges over many further k-points) on 16 vCPUs.", "Together these used 5.9 vCPU-hours."]}}